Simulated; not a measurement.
{"formula": "Y5AsP4", "space_group": "Immm", "property": "orbital make-up of the electronic states", "method": {"name": "r²SCAN, with Löwdin's projections of the states", "program": "our DFT code", "known_error": "In our tests on 61 crystals, our DFT code and VASP agreed within 0.05 eV on a centre and 1 point on a share nine times in ten, but another choice of orbitals often changes a share by 10 to 60% of itself, and typically moves a centre by 0.1 eV, or by 0.3 for an early metal's d and 0.7 for a metal's p."}, "notes": ["Our DFT code projects the states on free atoms' orbitals, made orthogonal by Löwdin's method, and our own script averages over energy, so counts and shares are approximate.", "A shell's centre is the mean energy of the middle 80% of its filled states, over all its element's atoms, and its marks are the means around their 10% and 90% points. Its count includes its share of the bonds, so a formally empty shell has one too.", "Energies are from the Fermi level, and states are counted down to −17 eV. A shell may have gaps between its marks, so its centre is a mean and needn't be a level. Weight in a distant band can pull a mark far out, and the centre too.", "Densities of states are of both spins, and are converged to about 5%, except beside narrow peaks and in dips. Those at the Fermi level are averaged over about 0.1 eV, so beside a steep edge they take in its tail.", "The rest of the states lies in shells that aren't named, such as most elements' outer s, or in no orbital, as between the atoms. Most metals' empty p shells aren't projected on, so their neighbours' counts and shares take in part of that weight.", "The d shell of Y is wide enough to take in part of the neighbours' states, so its weight in the filled states and at the Fermi level can be too high."], "values": {"filled_shells": {"Y 4d": {"electrons_per_atom": 1.9, "centre_eV": null, "lower_mark_eV": null, "upper_mark_eV": -1.3}, "As 4s": {"electrons_per_atom": 1.5, "centre_eV": -10.27, "lower_mark_eV": -10.7, "upper_mark_eV": -9.5}, "As 4p": {"electrons_per_atom": 4.0, "centre_eV": -2.13, "lower_mark_eV": -3.5, "upper_mark_eV": -1.0}, "P 3p": {"electrons_per_atom": 4.0, "centre_eV": -2.22, "lower_mark_eV": -3.5, "upper_mark_eV": -1.1}}, "states_at_the_fermi_level_per_eV_per_atom": 0.075, "mean_states_per_eV_per_atom_in_ranges_from_the_fermi_level": {"−1.5 to 0 eV": 0.37, "−0.3 to 0 eV": 0.071, "0 to 0.3 eV": 0.071, "0 to 1.5 eV": 0.16}, "shares_at_the_fermi_level_percent": {"Y 4d": 49, "P 3p": 37, "As 4p": 11, "the rest": 3}, "states_at_the_fermi_level_per_eV_per_atom_of_its_element": {"Y 4d": 0.074, "As 4s": 0.0, "As 4p": 0.085, "P 3p": 0.069}}, "structure": {"cell": {"a": 4.037, "b": 5.712, "c": 20.196}, "sites": [["Y", "2a", 0, 0, 0], ["Y", "4i", 0, 0, 0.1996], ["Y", "4i", 0, 0, 0.3974], ["As", "2d", 0.5, 0, 0.5], ["P", "4j", 0.5, 0, 0.1003], ["P", "4j", 0.5, 0, 0.2991]], "relaxed_in": "r²SCAN", "starting_structure": "a calculated one from the Alexandria database"}, "ground_state": {"method": "r²SCAN", "program": "our DFT code", "energy_above_hull_meV_per_atom": 3, "magnetic_order": "none"}, "notes_on_the_results": {"notes": ["Part of Y 4d lies far down, among the s bands, which pull its lower mark down to −8.9 eV, and can pull its centre too, which comes out at −2.84 eV, so neither is given as a value.", "Within 1.5 eV of the Fermi level the density of states, per eV and atom and averaged over about 0.1 eV, is highest (0.94) at the lower end of that range. Within 1.5 eV of the Fermi level it is lowest (0.070) at −0.10 eV."]}, "run_times": {"this_property": ["Our DFT code, r²SCAN single point with density of states (10 atoms, 9×9×9 k-mesh, 17×17×17 k-mesh for the density of states): 60 s on 16 vCPUs (AMD EPYC)."]}}